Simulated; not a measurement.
{"formula": "LiCu3Br4", "space_group": "I-42m", "property": "spin–orbit splittings at the band edges", "method": {"name": "r²SCAN with spin–orbit coupling", "program": "dft", "known_error": "In our tests on 11 semiconductors with no atom heavier than tellurium, r²SCAN's split-off energies were typically 5% under the measured ones (in Carrier and Wei, arXiv:cond-mat/0403409), while its gaps are usually too narrow, and its spin splittings have had only one test against measurement (Sakano et al., arXiv:1205.3005)."}, "notes": ["The bands, and so the gap, were made self-consistent with spin–orbit coupling, with no atom moved.", "The remaining notes are on the crystal's structure and ground state.", "r²SCAN binds monovalent Cu in halides too weakly against divalent Cu and the metal, by 0.3 to 0.5 eV for each Cu atom in our tests against measurement. So it makes the real CuCl, CuBr and CuI unstable, and halides with less Cu too stable.", "r²SCAN puts Cu's and Ag's filled d levels too high, so such a compound's gap is typically 1 to 2 eV too narrow, and can close."], "values": {"r²SCAN_gap_without_the_coupling_eV": 1.52, "r²SCAN_gap_with_the_coupling_eV": 1.5, "valence_top_at": "Γ", "conduction_bottom_at": "Γ", "valence_spin_splitting_meV": 0, "valence_spin_splitting_coefficient_α_eV_Å": "under 0.05", "conduction_spin_splitting_meV": 0, "conduction_spin_splitting_coefficient_α_eV_Å": "under 0.05"}, "structure": {"cell": {"a": 5.7, "c": 11.398}, "sites": [["Li", "2a", 0, 0, 0], ["Cu", "2b", 0, 0, 0.5], ["Cu", "4d", 0, 0.5, 0.25], ["Br", "8i", 0.2449, 0.2449, 0.3727]], "relaxed_in": "r²SCAN", "starting_structure": "a calculated one from the Alexandria database"}, "ground_state": {"method": "r²SCAN", "program": "dft", "energy_above_hull_meV_per_atom": 40, "magnetic_order": "none"}, "notes_on_the_results": {"notes": ["Without the coupling, the valence edge at Γ has three levels within 6.4 meV. With it, the second pair of levels there lies 5.7 meV lower than the first, and the third 41 meV lower. The closest fit to one threefold level has a split-off energy of 38 meV. That doesn't count as a value, since unrelated levels can fit so small an energy by chance.", "Without the coupling, the conduction edge isn't a threefold level that lies clear of the other bands, so it gets no split-off energy.", "Spins at the valence edge: the band's two branches lie within 1 meV of each other. Near Γ they have no splitting that is linear in k, or one with a coefficient under 0.05 eV Å. The fit gives about 0.046, which is too small to be resolved here.", "Spins at the conduction edge: the band's two branches lie within 1 meV of each other. Near Γ they have no splitting that is linear in k, or one with a coefficient under 0.05 eV Å."]}, "run_times": {"this_property": ["r²SCAN+SOC single point with band energies (8 atoms, 75 k-points, with a search for the band edges over many further k-points): 20 s on 16 vCPUs (Intel Xeon)."]}}